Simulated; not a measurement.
{"formula": "BaSbO2Cl", "space_group": "Cmcm", "property": "phonon spectrum", "method": {"name": "harmonic phonons by finite displacements in r²SCAN", "program": "The DFT code for the forces and phonopy 4.13 for the interpolation, with our own scripts for the force constants and sums", "known_error": "In our tests of r²SCAN on insulators without moments, the highest optical frequency at Γ, without any longitudinal shift, was typically 1.3% from the measured one (91 crystals) and the entropy at 298 K 1.2% (62), with nine in ten within about 6 and 4%, but one soft polar mode was 30% too low."}, "notes": ["The force constants are from frozen waves at 6 distinct wavevectors, on a superlattice that is at least 11 Å across.", "The LO–TO splitting is from Born charges and ε∞ found by perturbation theory with r²SCAN.", "The optical frequencies at Γ are without the shift of the longitudinal modes.", "The sums over the modes are given whether or not the crystal survives to each temperature, and leave out anharmonicity and thermal expansion.", "An instability between the calculated wavevectors could be missed, as could a weak one to a uniform strain.", "The Debye temperature is that of a Debye spectrum with the same mean frequency, and can lie far from the usual one, which rests on the sound waves.", "The dispersion's lines are in the reciprocal axes of the conventional cell, and run from Γ up to the wave that doubles the primitive cell. A point with * is interpolated, which is least sure for the lowest branches, and can make a real mode imaginary. At ζ = 0 the longitudinal modes have their shift for that direction.", "Wavevectors q are in the reciprocal axes of the conventional cell. After ≡ comes the shortest equivalent one.", "The values leave out spin–orbit coupling.", "The remaining notes are on the crystal's structure and ground state.", "The gap in r²SCAN is typically 20 to 30% too narrow, by our tests."], "structure": {"cell": {"a": 5.88, "b": 12.924, "c": 5.544}, "sites": [["Ba", "4c", 0, 0.1278, 0.25], ["Sb", "4c", 0, 0.4311, 0.25], ["O", "8e", 0.2837, 0, 0], ["Cl", "4c", 0, 0.7518, 0.25]], "relaxed_in": "r²SCAN", "starting_structure": "a measured one from the Crystallography Open Database"}, "values": {"has_imaginary_modes": false, "highest_frequency_cm-1": 621, "optical_frequencies_at_gamma_cm-1": [85, 90, 92, 103, 109, 113, 113, 122, 123, 127, 136, 140, 156, 167, 220, 224, 246, 259, 331, 345, 401, 418, 425, 464, 533, 578, 595], "highest_longitudinal_frequency_at_gamma_cm-1": 621, "frequencies_at_zone_boundary_cm-1": {"q = (1, 0, 0) ≡ (0, 1, 0)": [39, 47, 60, 78, 80, 86, 94, 100, 112, 116, 120, 121, 139, 140, 159, 167, 167, 220, 224, 246, 258, 332, 346, 418, 425, 432, 464, 533, 584, 617], "q = (1/2, 1/2, 0)": [42, 51, 62, 64, 72, 91, 107, 111, 118, 120, 124, 125, 134, 144, 150, 163, 165, 217, 224, 242, 290, 328, 376, 384, 420, 474, 506, 523, 573, 595], "q = (0, 0, 1/2)": [53, 53, 65, 65, 94, 94, 112, 112, 117, 117, 119, 119, 124, 124, 166, 166, 212, 212, 264, 264, 339, 339, 380, 380, 442, 442, 558, 558, 564, 564], "q = (1, 0, 1/2) ≡ (0, 1, 1/2)": [61, 61, 62, 62, 98, 98, 103, 103, 111, 111, 127, 127, 127, 127, 163, 163, 211, 211, 263, 263, 346, 346, 380, 380, 442, 442, 540, 540, 567, 567], "q = (1/2, 1/2, 1/2)": [67, 67, 76, 76, 87, 87, 100, 100, 115, 115, 117, 117, 134, 134, 164, 164, 212, 212, 282, 282, 329, 329, 414, 414, 467, 467, 519, 519, 558, 558]}, "dispersion_cm-1": {"(ζ, 0, 0)": {"ζ = 0": [0, 0, 0, 85, 90, 92, 103, 113, 113, 117, 122, 123, 127, 140, 156, 167, 175, 220, 224, 246, 259, 331, 345, 401, 418, 463, 511, 533, 578, 595], "ζ = 1/2*": [39, 51, 64, 66, 72, 90, 107, 112, 116, 118, 124, 129, 132, 144, 151, 163, 165, 217, 224, 242, 289, 328, 375, 384, 420, 474, 506, 523, 574, 594], "ζ = 1": [39, 47, 60, 78, 80, 86, 94, 100, 112, 116, 120, 121, 139, 140, 159, 167, 167, 220, 224, 246, 258, 332, 346, 418, 425, 432, 464, 533, 584, 617]}, "(0, ζ, 0)": {"ζ = 0": [0, 0, 0, 85, 90, 92, 103, 109, 113, 116, 123, 127, 136, 140, 156, 167, 167, 220, 224, 246, 259, 331, 345, 418, 425, 435, 463, 533, 578, 621], "ζ = 1/2*": [25, 30, 38, 85, 85, 89, 100, 101, 114, 119, 119, 124, 138, 140, 158, 167, 167, 220, 224, 246, 259, 331, 345, 418, 425, 434, 464, 533, 581, 619], "ζ = 1": [39, 47, 60, 78, 80, 86, 94, 100, 112, 116, 120, 121, 139, 140, 159, 167, 167, 220, 224, 246, 258, 332, 346, 418, 425, 432, 464, 533, 584, 617]}, "(0, 0, ζ)": {"ζ = 0": [0, 0, 0, 85, 90, 92, 103, 109, 113, 113, 122, 123, 127, 136, 140, 167, 169, 220, 229, 246, 259, 345, 401, 418, 425, 463, 518, 533, 578, 595], "ζ = 1/4*": [24, 37, 73, 78, 84, 94, 107, 110, 111, 111, 119, 124, 125, 129, 166, 172, 196, 201, 237, 267, 280, 357, 384, 404, 431, 457, 533, 542, 573, 586], "ζ = 1/2": [53, 53, 65, 65, 94, 94, 112, 112, 117, 117, 119, 119, 124, 124, 166, 166, 212, 212, 264, 264, 339, 339, 380, 380, 442, 442, 558, 558, 564, 564]}}, "density_of_states": {"bin_width_cm-1": 40, "percent_of_modes": [2, 11, 22, 12, 9, 5, 5, 2, 3, 5, 5, 5, 2, 4, 6, 1]}, "mean_frequency_cm-1": 237, "mean_frequency_by_element_cm-1": {"Ba": 98, "Sb": 169, "O": 394, "Cl": 130}, "debye_temperature_of_the_mean_frequency_K": 455, "widest_gap_cm-1": 0, "zero_point_energy_meV_per_atom": 44.1, "vibrational_free_energy_meV_per_atom": {"50 K": 44, "100 K": 40, "200 K": 23, "298 K": -4, "600 K": -126, "1000 K": -345}, "vibrational_entropy_J_per_K_mol_atoms": {"50 K": 3.7, "100 K": 10.7, "200 K": 21.9, "298 K": 30.0, "600 K": 46.1, "1000 K": 58.6}, "isochoric_heat_capacity_J_per_K_mol_atoms": {"50 K": 6.9, "100 K": 13.1, "200 K": 19.1, "298 K": 21.7, "600 K": 24.0, "1000 K": 24.6}, "isochoric_specific_heat_at_298_K_J_per_g_K": 0.332, "mean_on_site_force_constant_N_per_m": {"Ba": 91, "Sb": 302, "O": 165, "Cl": 38}, "rms_displacement_along_one_axis_at_298_K_Å": {"Ba": 0.099, "Sb": 0.089, "O": 0.106, "Cl": 0.129}, "rms_displacement_along_one_axis_at_0_K_Å": {"Ba": 0.038, "Sb": 0.036, "O": 0.06, "Cl": 0.063}, "rms_displacement_by_axis_at_298_K_Å": {"Ba": {"a": 0.097, "b": 0.103, "c": 0.095}, "Sb": {"a": 0.097, "b": 0.094, "c": 0.076}, "O": {"a": 0.095, "b": 0.126, "c": 0.093}, "Cl": {"a": 0.135, "b": 0.14, "c": 0.11}}}, "ground_state": {"method": "r²SCAN", "program": "dft", "energy_above_hull_meV_per_atom": 0, "magnetic_order": "none"}, "notes_on_the_results": {"notes": ["The zone's boundary is listed only where a wave doubles the cell. The softest mode there has 46% of its kinetic energy on Ba, 42% on Sb and 11% on O, and moves the atoms mostly along a.", "The spectrum has no gap wider than 6 cm⁻¹."]}, "run_times": {"this_property": ["r²SCAN single point, 11 runs (10 atoms, 128 k-points): 14 to 27 s each on 4 vCPUs (AMD EPYC), summing to 4.5 min.", "r²SCAN single point, 32 runs (20 atoms, 64 k-points): 12 to 21 s each on 16 vCPUs (AMD EPYC), summing to 8.7 min.", "r²SCAN DFPT permittivity and Born charges with their ground state (10 atoms, 48 k-points, further k-points of its own for the field's response): 14 s on 16 vCPUs (AMD EPYC).", "phonopy, phonon spectrum and thermal properties from given force constants (10 atoms): 3 s on 4 vCPUs (AMD EPYC).", "phonopy, phonon density of states from given force constants (10 atoms): 2 s on 4 vCPUs (AMD EPYC).", "phonopy, phonon dispersion from given force constants (10 atoms): 2 s on 4 vCPUs (AMD EPYC).", "Together these used 2.7 vCPU-hours."]}}